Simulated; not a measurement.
{"formula": "MgMnO2", "space_group": "R-3m", "property": "relaxed structure and formation energy", "method": {"name": "r²SCAN+U (U = 1.7 eV on Mn)", "program": "dft", "known_error": "On oxides and halides with a U in our tests, it missed measured formation enthalpies by 0.03 eV per atom and volumes by 1% on average. Its competing phases and elements may have used one too. Put on one zero, their energies agreed within 0.13 meV per atom in nine of ten, but about one magnetic run in fifty ended in another state."}, "notes": ["A learned potential took the relaxation's first steps, and DFT finished it. No distortion of lower symmetry was looked for, except any that an order of spins or orbitals brings, so the crystal may be unstable against one.", "The hull is built from a list of measured and predicted phases of these elements, in the same method. Most of those were relaxed by a learned potential and then loosely by DFT, which in a few left the potential's cell as it was.", "The energies of the metals with a U, and of O₂, F₂ and Cl₂, each have a shift that is fitted to measured formation enthalpies.", "The formation energy is relative to hcp Mg, Mn's fitted energy and O₂'s fitted energy.", "The relaxed crystal is itself among the listed phases, one from the Materials Project.", "Its gap is called direct or indirect in the zone of the magnetic cell, which is 4 times as large as the crystal's primitive cell and folds its bands.", "In our tests on oxides of divalent Mn or Ni, the gap in r²SCAN with a U was mostly too narrow, by up to 1.8 eV.", "r²SCAN+U can choose the wrong magnetic order, or give one to a crystal that really has none."], "caution": "Some of these results are doubtful; see the notes after them.", "values": {"formation_energy_eV_per_atom": -2.49, "energy_above_hull_meV_per_atom": 18, "band_gap_eV": 2.75, "gap_is_direct": true, "least_direct_gap_eV": 2.75, "density_g_per_cm3": 4.55, "volume_Å3_per_atom": 10.14, "magnetic_order": "antiferromagnetic", "kind_of_order_is_decided_in_this_method": true, "net_moment_μB_per_formula_unit": 0.0, "dimensions_of_bonding": 3, "is_polar": false, "nearest_neighbours_Å": {"Mg–O": 2.12, "Mn–O": 2.21}, "neighbours": {"Mg": "6 O at 2.12 Å [MgO₆ octahedron]", "Mn": "6 O at 2.21 Å [MnO₆ octahedron]", "O": "3 Mg at 2.12 Å and 3 Mn at 2.21 Å"}, "shortest_distances_of_other_pairs_Å": {"Mg–Mg": 3.05, "Mn–Mn": 3.05, "Mg–Mn": 3.07}, "lowest_mixture_of_other_formulas": [{"formula": "MgO", "space_group": "Fm-3m", "share_of_atoms": 0.5, "formation_energy_eV_per_atom": -3.047, "structure_is_from": "the Materials Project"}, {"formula": "MnO", "space_group": "Fm-3m", "share_of_atoms": 0.5, "formation_energy_eV_per_atom": -1.97, "structure_is_from": "the Materials Project"}], "energy_above_that_mixture_meV_per_atom": 18}, "structure": {"cell": {"a": 3.049, "c": 15.12}, "sites": [["Mg", "3a", 0, 0, 0], ["Mn", "3b", 0, 0, 0.5], ["O", "6c", 0, 0, 0.2553]], "relaxed_in": "r²SCAN+U (U = 1.7 eV on Mn)", "before_relaxation": {"source": "a calculated one from the Alexandria database", "space_group": "R-3m", "cell": {"a": 3.098, "c": 15.231}, "sites": [["Mg", "3a", 0, 0, 0], ["Mn", "3b", 0, 0, 0.5], ["O", "6c", 0, 0, 0.255]]}}, "notes_on_the_results": {"notes": ["Through its 6 O, Mg shares edges with 6 Mg and 6 Mn, and corners with 6 Mn. Through its 6 O, Mn shares edges with 6 Mg and 6 Mn, and corners with 6 Mg.", "Another structure of this formula, one from the Materials Project in space group P2_1/m, lies 1 meV per atom above the crystal, which counts as a tie, and has nearly the same volume.", "A non-collinear magnetic order, of which none was calculated, is likely to be lower.", "In its magnetic order, a distortion shifts atoms by up to 0.03 Å, which is averaged out in the structure that is given. Before that averaging, Mn has 6 O (2 at 2.20, 2 at 2.21 and 2 at 2.23 Å).", "Occupations of the d shells' natural orbitals, out of 1 for each spin, with U = 1.7 eV on Mn: Mn, majority 1.00 × 4, 0.99 and minority 0.10 × 2, 0.04 × 3."]}, "run_times": {"relaxation_and_ground_state": ["The learned potential PET-OMat, first guess at the structure, which DFT may not use (4 atoms): 6 s on 4 vCPUs (Intel Xeon).", "r²SCAN+U single point, 11 runs (spin-polarised): from 5 s (4 atoms, 256 k-points, light settings) to 13 s (16 atoms, 64 k-points, light settings) on 4 vCPUs (AMD EPYC), summing to 95 s.", "r²SCAN+U single point, 2 runs (16 atoms, spin-polarised): 7 s (64 k-points, light settings) and 11 s (216 k-points) on 16 vCPUs (AMD EPYC).", "r²SCAN+U relaxation (4 atoms, 256 k-points, spin-polarised, 6 steps): 9 s on 4 vCPUs (AMD EPYC).", "r²SCAN+U relaxation, 2 runs (spin-polarised): 6 s (8 atoms, 120 k-points, 6 steps) and 11 s (16 atoms, 60 k-points, 5 steps) on 16 vCPUs (AMD EPYC).", "r²SCAN+U single point with band energies, 2 runs (16 atoms, 216 k-points, spin-polarised): 11 s (bands at 5 k-points) and 18 s (bands at 120 k-points) on 16 vCPUs (AMD EPYC).", "Together these used 24 vCPU-minutes."]}}